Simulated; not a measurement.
{"title": "A matched pair for the selective deposition of Ru: Ru(tmm)(CO)₃, with no inhibitor, on TiSi₂(001) and on SiO₂", "precursor": "Ru(tmm)(CO)₃ [tricarbonyl(trimethylenemethane)ruthenium]", "co-reactant": "H₂ [hydrogen]", "series": ["Selective deposition: Ru(tmm)(CO)₃ [tricarbonyl(trimethylenemethane)ruthenium], with no inhibitor, on two surfaces. The first is each member in turn, and the second is amorphous SiO₂ with 4.1 OH per nm²", "Selective deposition: each precursor, with no inhibitor, on two surfaces. The first is bare C54-TiSi₂(001), and the second is amorphous SiO₂ with 4.1 OH per nm²"], "method": "Plane-wave PAW DFT, on periodic slabs. Learned potentials quenched any glass and proposed the poses and paths, and r²SCAN+rVV10 refined the lowest, so it gives the structures, bond lengths and charges. The other functionals' energies are single points on those structures, with hybrids only where the slab has a gap. A lower pose or path may exist, and only a few sorts of first reaction were searched.", "known_errors": "Such calculations failed our test of whether they predict a measured selectivity. A kinetic rule, which we fixed beforehand, turned their energies into a call of growth on one surface, on the other, or with no selectivity. It was right for 22 of 50 published cases (44%), where always saying “no selectivity” is right for 25. Of the 25 selective cases it got 6 and had 3 backwards, and it called 9 of the other 25 selective. Where all the functionals agreed it was right for 19 of 38. On 24 further cases it got 11, as does that same guess. This tests the slabs, the energies and that rule together, and says nothing of any one energy's accuracy. The simpler comparisons of rates that are given here weren't tested themselves, and neither they nor the methods' agreement should be read as a forecast of whether or where a film grows. Each surface is one small, ideal patch, which is taken to stay as it is. A rate is that of the most reactive site that was found, however scarce, so a face with few such sites can seem as reactive as one with many. Steps, grain boundaries, dirt, later reactions, the precursor's decomposition in the gas and the growth of nuclei are left out, so a ratio of first steps' rates isn't a film's selectivity. This method's transition states missed our check against measurements: r²SCAN+rVV10 put 18 of 19, mostly of small molecules on silicon and metals, lower against the gas than experiments do, and was off by 0.38 eV on average (76% of their mean size, or 3.7 decades in a rate at 250 °C), and rev-vdW-DF2 by 0.30 eV (59%). A second check judged r²SCAN+rVV10's mean errors by pass marks that we fixed beforehand. Its measurements are mostly of small molecules, and its desorptions mostly of weakly bound ones, near 200 K. The 55 free-energy barriers to desorption from metals were 22% off, mostly too high, which passes, but is no better than guessing one value for all (rev-vdW-DF2 was 30% off, mostly too low, and misses). Without Au and Ag r²SCAN+rVV10's error is 32%, which would miss. The 31 on bare oxides and graphite were 18% off, which passes (rev-vdW-DF2 was 29% off, and misses). The 20 prefactors of desorption were 1.5 decades off, mostly too high, which only just passes, but is no better than guessing one value for all. The 16 free-energy barriers to a first reaction on metals were 26% off, mostly too low, which misses (rev-vdW-DF2 was 26% off, mostly too low, and misses). The 14 free-energy barriers to a layer's decomposition on metals were 51% off, mostly too high, which misses, and is no better than guessing one value for all (rev-vdW-DF2 was 50% off, and misses). The worst was four times too high, in a perfect layer that left its fragments no free site, and 3 more layers gave no value. The 10 chances that a precursor reacts at a collision were 4.2 decades off, too high in 8, which misses, and is no better than guessing one value for all (rev-vdW-DF2 was 4.0 decades off, too high in 8, and misses). About half of those references are our estimates from the dose that saturates a face, whereas the calculation is for its best site. The 12 chances that H₂ or CH₄ reacts at a collision with a metal were 1.6 decades off, too high in 12, which passes (rev-vdW-DF2 was 1.0 decades off, too high in 10, and passes). The 43 full layers' densities were 27% off, which misses. On metals the outcome was right for 42 of 43 molecules that react on heating, and 18 of 27 that leave whole, which misses. Another 5 of its slowest cases hadn't ended. No rate was checked for a precursor of Mo, Ru or Hf, on a native oxide, or for any precursor on a layer. The TiSi₂(001) slab isn't in its lowest form. The values here count from the slab as it was prepared, unless they say otherwise. We didn't test whether a state has taken a lower form. The SiO₂ slab isn't in its lowest form. The values here count from the slab as it was prepared, unless they say otherwise.", "definitions": "Energies are electronic ones, in eV, with no zero-point term. A binding energy, a top and a reaction energy count from the surface and the molecule apart, and are negative where they lie lower. A reaction's top is its highest saddle, or what stands in for one, and its products may lie higher still. Its barrier is that top above the whole molecule's bound state, as it's given. No barrier was searched between that state and the gas or a path's start, so the desorption barrier is taken as the binding's size. A reaction's values are those of the site where its path was followed, and its product may lie lower at another. A table of the fastest reaction's rates takes each method's own fastest at each temperature. A star marks what is bound to the surface, and ·H a molecule or ligand that has taken up a hydrogen.", "rates": {"about": "Rates are by transition-state theory, from each named method's energies on r²SCAN+rVV10's structures, with a value for each temperature. The spread is the range of the methods' logarithms. rev-vdW-DF2 and optB88-vdW are close kin, so their agreement shows little. Gases are ideal, with their translation, rigid rotation, symmetry number and spin. Calculated vibrations are r²SCAN+rVV10's harmonic ones, of the whole molecule and of the surface's light atoms that it engages. A small imaginary one counts as real, and any under 50 cm⁻¹ is raised to that. Estimated vibrations come from a rule of ours, which turns a gas's rigid motions into soft vibrations and is fitted to calculated ones, so their prefactors are only typical ones. On 919 calculated states, most of them outside that fit, it misses the free energy's thermal part by 12% on average (about 13-fold in a rate at 280 °C), and by far more with bulky ligands, so it's shifted to match a like calculated state where there is one. Where H₂ meets a precursor's fragment, the estimate for a top or an added product is instead the median of the like calculated ones, which misses those by 7% on average. Every site is taken to cover 0.2 nm², to match the calculated one, to ignore its neighbours and to trap each molecule that strikes it while it's empty. Desorption follows from that by detailed balance. “At once” marks a constant over kT/h, about 10¹³ s⁻¹, where this theory fails and no spread is given. A reaction's rate is how fast an unreacted site is converted for good, if that were its only reaction. A product can fall back until its by-product leaves, or until a further step uses it up, which is assumed to take a second. Only the time that a site spends unreacted is counted, so a rate can exceed that step's. An H atom that splits off an arriving molecule on a metal is assumed not to return. The rate includes the wait for a molecule, so it can't exceed the collisions, and methods that all reach that limit may still differ on the barrier. Tunnelling, other conformers and a weakly bound molecule's free gliding are left out, so the spread isn't the whole error. These are single steps on an ideal face, and not rates of growth.", "celsius": [150, 250, 350], "pressures_Pa": {"precursor": 10, "co-reactant": 100}}, "surfaces": {"TiSi₂(001)": {"is": "bare C54-TiSi₂(001)", "note": "This four-layer slab takes a slight (2×1) distortion, which is calculated and not a measured one.", "work_function_eV": {"r²SCAN+rVV10": 3.84}}, "SiO₂": {"is": "amorphous SiO₂ with 4.1 OH per nm²", "note": "This is one patch of 1.5 nm² of one glass, whose sites differ from each other and from other patches'. It has strained small rings, and hollows about 5 Å deep.", "its_form_here": "These are the values of another form of the surface, 0.02 eV below the prepared one in r²SCAN+rVV10, to which it relaxed once a molecule was taken off.", "slab's_band_edges_from_the_vacuum_eV": {"r²SCAN+rVV10": {"highest_filled": -7.92, "lowest_empty": -1.73}, "HSE06-D3(BJ)": {"highest_filled": -8.86, "lowest_empty": -1.55}}}}, "precursor_on_the_clean_surfaces": {"TiSi₂(001)": {"cell": "1.57 nm², 96 atoms before the gas, 3×3 k-points and 540 eV", "whole_molecule": {"held_by": "2 bonds between its O and the face's Ti, 4 bonds between its C and the face's Si, 1 bond between its Ru and the face's Si and 3 bonds between its C and the face's Ti", "shortest_distances_Å": {"its O to the face's Ti": 1.9, "its C to the face's Si": 1.9, "its Ru to the face's Si": 2.44}, "its_most_stretched_bond": "C–O, by 20%", "bader_charge_of_the_bound_molecule_e": -3.59, "binding_energy_eV": {"r²SCAN+rVV10": -2.98, "rev-vdW-DF2": -2.72, "optB88-vdW": -2.64, "spread": "0.34 eV (11%)"}, "vibrations": "calculated", "desorption": {"log10_rate_constant_per_second": {"r²SCAN+rVV10": [-14.8, -8.0, -3.4], "rev-vdW-DF2": [-11.7, -5.5, -1.3], "optB88-vdW": [-10.8, -4.7, -0.6], "spread": [4.0, 3.3, 2.8]}}}, "fastest_reaction_by_r²SCAN+rVV10_at_250_C": {"equation": "Ru(tmm)(CO)₃ → Ru(CO)₃* + tmm*", "doubts": ["Some of these results are doubtful; see the notes after them."], "sort": "scission of its Ru–tmm bond", "lengths_at_its_top_Å": {"Ru–C, parting": 2.78}, "bader_charge_of_the_gas's_atoms_at_its_end_e": -2.51, "reaction_energy_eV": {"r²SCAN+rVV10": -4.21, "rev-vdW-DF2": -3.87, "optB88-vdW": -3.89, "spread": "0.34 eV (8%)"}, "vibrations": "calculated and estimated", "notes_on_the_results": {"doubts": ["A constrained structure stands in for its transition state, so its rate is rough."]}}, "log10_rate_of_the_fastest_reaction_per_site_per_second": {"r²SCAN+rVV10": [4.2, 4.2, 4.1], "rev-vdW-DF2": [4.2, 4.2, 4.1], "optB88-vdW": [4.2, 4.2, 4.1], "spread": [0.0, 0.0, 0.0]}, "other_reactions": [{"equation": "Ru(tmm)(CO)₃ → Ru(tmm)(CO)₂* + CO*, with further changes of bonds", "doubts": ["Some of these results are doubtful; see the notes after them."], "r²SCAN+rVV10": {"reaction_energy_eV": -3.96}, "notes_on_the_results": {"doubts": ["Bonds other than its own changed too, and the energies include that.", "Its reaction energy is that of a lower form of the product, to which no way was calculated."]}}]}, "SiO₂": {"cell": "1.45 nm², 101 atoms before the gas, 1×1 k-points and 540 eV", "whole_molecule": {"held_by": "1 hydrogen bond between its O and the face's H", "shortest_distances_Å": {"its O to the face's H": 2.04}, "bader_charge_of_the_bound_molecule_e": 0.04, "binding_energy_eV": {"rev-vdW-DF2": -0.73, "optB88-vdW": -1.06, "HSE06-D3(BJ)": -0.93, "ωB97M-V": -0.89}, "vibrations": "calculated", "desorption": {"log10_rate_constant_per_second": {"r²SCAN+rVV10": [8.8, 10.5, 11.6], "rev-vdW-DF2": [10.3, 11.7, 12.7], "optB88-vdW": [6.3, 8.5, 9.9], "HSE06-D3(BJ)": [7.9, 9.8, 11.0], "ωB97M-V": [8.4, 10.2, 11.4], "spread": [4.0, 3.2, 2.8]}}}, "fastest_reaction_by_r²SCAN+rVV10_at_250_C": {"equation": "O–H* + Ru(tmm)(CO)₃ → O–Ru(CO)₃(tmm·H)*", "doubts": ["Some of these results are doubtful; see the notes after them."], "sort": "addition of the face's O–H to its tmm ligand and its Ru", "lengths_at_its_top_Å": {"O–H, parting": 1.51, "H–C, forming": 1.3, "Ru–O, forming": 3.41}, "bader_charge_of_the_gas's_atoms_at_its_end_e": 0.73, "reaction_energy_eV": {"r²SCAN+rVV10": -1.23, "rev-vdW-DF2": -1.05, "optB88-vdW": -1.39, "HSE06-D3(BJ)": -1.19, "ωB97M-V": -1.33, "spread": "0.34 eV (28%)"}, "vibrations": "calculated", "notes_on_the_results": {"doubts": ["By r²SCAN+rVV10 at 250 °C its product mostly falls back, so its rate rests on the assumed further step, and would be higher if that is quicker.", "Its reaction energy is that of a lower form of the product, to which no way was calculated."]}}, "log10_rate_of_the_fastest_reaction_per_site_per_second": {"r²SCAN+rVV10": [-3.4, -3.8, -5.5], "rev-vdW-DF2": [-4.3, -5.5, -6.9], "optB88-vdW": [-0.3, -2.2, -4.2], "HSE06-D3(BJ)": [-2.8, -4.1, -5.8], "ωB97M-V": [-3.0, -3.0]}, "other_reactions": [{"equation": "Ru(tmm)(CO)₃ → Ru(tmm)(CO)₂* + CO", "doubts": ["Some of these results are doubtful; see the notes after them."], "r²SCAN+rVV10": {"reaction_energy_with_the_by_product_in_the_gas_eV": 0.93}, "notes_on_the_results": {"doubts": ["Its saddle is very loose, or another motion's."]}}]}}, "co_reactant_on_the_clean_surface": {"TiSi₂(001)": {"cell": "1.57 nm², 96 atoms before the gas, 3×3 k-points and 510 eV", "whole_molecule": {"held_by": "no bond or hydrogen bond, going by distances", "shortest_distances_Å": {"its H to the face's Ti": 2.03}, "its_most_stretched_bond": "H–H, by 6%", "bader_charge_of_the_bound_molecule_e": -0.09, "binding_energy_eV": {"r²SCAN+rVV10": -0.43, "rev-vdW-DF2": -0.39, "optB88-vdW": -0.37, "spread": "0.06 eV (14%)"}, "vibrations": "calculated", "desorption": {"log10_prefactor_per_second_at_250_C": 14.7, "log10_rate_constant_per_second": {"r²SCAN+rVV10": [10.8, 11.5, 12.0], "rev-vdW-DF2": [11.2, 11.9, 12.3], "optB88-vdW": [11.5, 12.1, 12.5], "spread": [0.7, 0.6, 0.5]}}}, "fastest_reaction_by_r²SCAN+rVV10_at_250_C": {"equation": "H₂ → H* + H*", "doubts": ["Some of these results are doubtful; see the notes after them."], "sort": "scission of its H–H bond", "lengths_at_its_top_Å": {"H–H, parting": 1.29}, "bader_charge_of_the_gas's_atoms_at_its_end_e": -1.39, "barrier_eV": {"r²SCAN+rVV10": 0.38, "rev-vdW-DF2": 0.41, "optB88-vdW": 0.44, "spread": "0.06 eV (16%)"}, "top_eV": {"r²SCAN+rVV10": -0.05, "rev-vdW-DF2": 0.02, "optB88-vdW": 0.07, "spread": "0.12 eV"}, "reaction_energy_eV": {"r²SCAN+rVV10": -0.54, "rev-vdW-DF2": -0.45, "optB88-vdW": -0.41, "spread": "0.13 eV (24%)"}, "vibrations": "calculated", "log10_prefactor_per_second_at_250_C": 12.5, "notes_on_the_results": {"doubts": ["By r²SCAN+rVV10 at 250 °C its H could return within a second, so its rate holds only if that H is carried off."]}}, "log10_rate_of_the_fastest_reaction_per_site_per_second": {"r²SCAN+rVV10": [4.7, 4.5, 4.4], "rev-vdW-DF2": [3.8, 3.8, 3.8], "optB88-vdW": [3.2, 3.3, 3.4], "spread": [1.5, 1.2, 1.0]}}}, "comparison": {"about": "These are calculated steps on ideal slabs, and no forecast of whether or where a film grows, even where the methods agree. A rule that we built on such steps called 22 of 50 published cases of selective deposition rightly (44%), where always saying “no selectivity” gets 25. What follows comes from the same states as the rates above. The precursor's uptake is how often an empty site gains it for at least a second. Where the bound molecule stays that long, every collision is assumed to count, less any that a calculated saddle before that state turns back. Otherwise it's the collisions times the chance of its likeliest reaction that leaves its central atom there. It has a range where a product can fall back or carry that atom off, or where the whole molecule, if it ignored its neighbours, would fill most sites but leaves within a second, as the further step that uses that state up takes a second or no time. Where r²SCAN+rVV10 has a by-product leave within that second, its calculated exit is the further step, and gives no range.", "log10_of_the_precursor's_uptake_on_TiSi₂(001)_over_that_on_SiO₂": {"r²SCAN+rVV10": [7.6, 8.0, "7.0 to 9.6"], "rev-vdW-DF2": [8.5, "7.9 to 9.6", "7.5 to 11.0"], "optB88-vdW": [4.5, "4.7 to 6.4", "4.8 to 8.3"], "spread": [4.0, 3.3, 2.7]}, "at_250_C": "By r²SCAN+rVV10, on TiSi₂(001) the precursor binds by 3.0 eV and stays, and is assumed to be taken up at every collision, which is an upper limit, as any barrier on its way in is left out. On SiO₂ the precursor is taken up by reacting (O–H* + Ru(tmm)(CO)₃ → O–Ru(CO)₃(tmm·H)*), at about 10^-4 s⁻¹. Its calculated uptake is at least tenfold faster on TiSi₂(001) by all 3 methods."}, "run_times": {"about": "Measured hours of all the calculations that this pair draws on, most of which other records share. A card is a GPU.", "programs": ["dft", "dft", "PET-MAD-S 1.6.0", "dft-python", "simple-dftd3 1.7"], "r²SCAN+rVV10": {"core_hours": 574.46, "card_hours": 0.37}, "rev-vdW-DF2": {"core_hours": 36.61}, "optB88-vdW": {"core_hours": 40.68}, "HSE06-D3(BJ)": {"core_hours": 5.19, "card_hours": 0.09}, "ωB97M-V": {"core_hours": 29.33, "card_hours": 0.23}, "searches, and other runs": {"core_hours": 279.08, "card_hours": 0.19}}}